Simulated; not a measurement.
{"formula": "C4H4Br4O4Pb3", "space_group": "Pbcn", "property": "effective masses", "method": {"name": "r²SCAN+rVV10 without spin–orbit coupling or phonons, as the bare bands' conductivity masses, averaged over each edge's carriers at 300 K", "program": "The DFT code and BoltzTraP2 26.3.1", "known_error": "Without spin–orbit coupling, masses in compounds of Tl, Pb, Bi, Po or At can be far off, and in our tests on two lead chalcogenides were about four times the measured ones or more."}, "notes": ["A carrier's mass is the harmonic mean over directions.", "The distance to the next band is the least at one k-point, among the states within 0.1 eV of the edge.", "Spin–orbit coupling on its heavy atoms can change the masses markedly.", "Coordinates of k are in the reciprocal axes of the conventional cell.", "The remaining notes are on the crystal's structure and ground state.", "The gap in r²SCAN+rVV10 is typically 20 to 30% too narrow, by our tests.", "With spin–orbit coupling a gap in r²SCAN+rVV10 is usually too narrow, so it needn't be nearer the real one than the gap without."], "caution": "The crystal's structure or ground state is in some doubt; see the notes after the results.", "structure": {"cell": {"a": 8.142, "b": 14.698, "c": 10.666}, "sites": [["Pb", "4c", 0, 0.015, 0.25], ["Pb", "8d", 0.1343, 0.2489, 0.5583], ["H", "8d", 0.0811, 0.4658, 0.3798], ["H", "8d", 0.0918, 0.4672, 0.6625], ["C", "8d", 0.0266, 0.4693, 0.1809], ["C", "8d", 0.1396, 0.3912, 0.152], ["O", "8d", 0.0838, 0.3191, 0.1044], ["O", "8d", 0.2077, 0.1014, 0.6758], ["Br", "8d", 0.1363, 0.0963, 0.989], ["Br", "8d", 0.2378, 0.3337, 0.8234]], "relaxed_in": "r²SCAN+rVV10", "starting_structure": "a measured one from the Crystallography Open Database"}, "values": {"electron_mass_mₑ": 1.6, "electron_masses_by_direction_mₑ": {"along a": 0.96, "along c": 1.4, "along b": 6.6}, "electron_density_of_states_mass_mₑ": 4.7, "effective_density_of_conduction_states_at_300_K_per_cm3": 2.6e+20, "conduction_bottom_at": "near k = (0.44, 0.44, 0.22)", "distance_to_the_next_conduction_band_eV": 0.0, "hole_mass_mₑ": 2.0, "hole_masses_by_direction_mₑ": {"along a": 1.4, "along c": 1.6, "along b": 5.2}, "hole_density_of_states_mass_mₑ": 3.0, "effective_density_of_valence_states_at_300_K_per_cm3": 1.3e+20, "valence_top_at": "near k = (0.2, 0, 0.04)", "distance_to_the_next_valence_band_eV": 0.0}, "ground_state": {"method": "r²SCAN+rVV10", "program": "dft", "energy_above_hull_meV_per_atom": 74, "magnetic_order": "none"}, "notes_on_the_results": {"notes": ["The remaining notes are on the crystal's structure and ground state.", "The ground state's band edges weren't searched for again with spin–orbit coupling, so its gap with that may be too wide."]}, "run_times": {"this_property": ["r²SCAN+rVV10 single point with band energies, 7 runs (76 atoms, 12 k-points): from 15 s (bands at 2 k-points) to 5.0 min (bands at 216 k-points) on 16 vCPUs, summing to 20 min.", "BoltzTraP2, band interpolation and Boltzmann transport (76 atoms, 18 bands, 560 irreducible k-points): 11 s on 4 vCPUs (AMD EPYC).", "Together these used 5.3 vCPU-hours."]}}